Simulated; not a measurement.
{"material": "amorphous Fe₈₅B₁₅", "nominal_atomic_percent": {"B": 15.0, "Fe": 85.0}, "how_its_cells_were_made": "The learned potential PET-OMat-S 1.0 cooled 4 melts of about 100 atoms (starting temperature 2400 to 2600 K) at 66 to 71 K/ps, with its pressure corrected to DFT's, to 45% of their starting temperature, and then to 300 K in a few ps. VASP, in r²SCAN at one k-point, with collinear spin from a ferromagnetic start, then relaxed each glass's atoms and volume at 0 K. So fast a quench leaves more disorder than a real glass has, and the composition may really crystallise or unmix.", "cell": "Number 2 of 4. One cell's values scatter about the glass's.", "atoms_in_the_cell": {"B": 14, "Fe": 83}, "structure": {"method": "A learned potential's quench, relaxed in r²SCAN by VASP.", "cubic_cell_side_angstrom": 10.234, "positions_angstrom": {"B": [[0.97, 1.59, 9.97], [4.97, 8.12, 9.22], [6.01, 1.31, 3.28], [1.92, 6.0, 8.62], [7.5, 7.64, 2.35], [3.64, 0.63, 8.02], [4.51, 2.02, 0.75], [5.02, 6.42, 9.51], [5.96, 3.04, 7.66], [2.9, 1.36, 4.1], [6.5, 5.3, 4.45], [7.1, 7.78, 6.35], [7.69, 3.78, 0.34], [8.64, 6.29, 9.01]], "Fe": [[7.58, 5.56, 6.45], [9.48, 2.74, 9.57], [5.4, 7.22, 3.35], [5.58, 0.38, 1.44], [9.82, 6.7, 5.25], [1.52, 6.95, 6.61], [7.43, 3.08, 6.13], [7.55, 9.6, 7.4], [4.79, 4.71, 3.37], [2.98, 1.96, 9.58], [1.39, 1.04, 7.89], [7.31, 5.5, 2.34], [3.37, 8.27, 5.26], [0.98, 3.24, 1.08], [7.3, 0.89, 5.04], [3.07, 7.44, 10.07], [1.87, 9.87, 3.46], [2.98, 3.29, 4.99], [8.92, 7.36, 7.25], [5.67, 1.04, 6.95], [4.17, 2.34, 2.82], [3.23, 5.83, 5.0], [9.47, 8.24, 3.18], [7.57, 1.62, 0.34], [8.89, 3.37, 2.06], [4.83, 5.63, 1.17], [0.02, 9.16, 7.74], [9.31, 0.36, 9.38], [3.89, 9.73, 9.83], [4.96, 1.93, 4.96], [9.43, 4.93, 0.18], [6.58, 7.19, 8.28], [7.9, 1.3, 2.63], [5.43, 5.1, 7.84], [2.25, 4.53, 3.01], [7.63, 1.77, 8.15], [1.43, 7.21, 3.93], [1.23, 1.68, 5.51], [6.14, 3.17, 1.67], [1.39, 9.73, 9.96], [7.56, 7.09, 4.39], [2.45, 4.67, 7.0], [3.72, 8.86, 1.87], [1.45, 3.7, 8.96], [4.87, 9.12, 7.45], [3.8, 6.91, 7.69], [8.47, 8.35, 9.41], [8.23, 9.47, 1.28], [1.57, 5.63, 0.6], [3.53, 4.93, 9.28], [10.23, 5.45, 2.68], [6.82, 3.23, 3.86], [9.73, 0.29, 3.89], [7.83, 4.23, 8.44], [3.43, 3.74, 1.05], [8.6, 4.79, 4.42], [8.6, 9.02, 5.39], [10.11, 0.98, 1.5], [9.3, 2.58, 4.52], [0.47, 7.33, 9.29], [5.27, 1.41, 9.18], [0.96, 9.27, 5.59], [9.84, 3.17, 6.99], [2.59, 0.95, 1.5], [5.2, 4.18, 5.75], [5.87, 9.11, 5.35], [3.81, 2.74, 7.41], [3.11, 6.63, 2.42], [5.65, 3.63, 9.69], [4.39, 10.16, 3.68], [0.84, 4.59, 5.09], [1.11, 8.17, 1.55], [9.38, 0.87, 6.51], [5.4, 6.69, 5.77], [3.29, 0.41, 5.99], [6.53, 9.69, 9.52], [5.94, 7.85, 0.87], [6.97, 5.73, 10.18], [10.19, 5.36, 7.83], [9.05, 7.03, 1.04], [2.46, 8.99, 7.77], [1.19, 2.34, 3.24], [6.84, 9.39, 3.24]]}}, "density": {"method": "The volume that VASP's r²SCAN gave after the learned potential's quench.", "known_error": "Against 31 measured amorphous metals it was 3% high on average, and its root-mean-square error in a change was 9%.", "g_per_cm3": 7.42}}